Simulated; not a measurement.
{"formula": "LaWO4F", "space_group": "C2/m", "property": "electric field gradients and quadrupole couplings", "method": {"name": "r²SCAN", "program": "dft", "known_error": "In our tests on 74 crystals, 83 quadrupole couplings of various elements lay typically 10% from the measured ones, and within 25% four times in five, though small ones can be far off."}, "notes": ["The gradients are for atoms at rest. Vzz is the tensor's principal value of largest size. A coupling is the size of eQVzz/h, for the isotope's tabulated quadrupole moment Q (Stone, IAEA, INDC(NDS)-0833, 2021). A site's number counts its element's sites in the structure's order.", "Spin–orbit coupling is left out, which can move the gradients at and beside W. In our tests it moved some heavy elements' by next to nothing, and Bi's in Bi₂Se₃ by over half.", "We haven't compared a gradient at W with measurement, so the known error doesn't cover it.", "The remaining notes are on the crystal's structure and ground state.", "In a wide-gap oxide of Ti, V, Nb, Ta, Mo or W, the gap in r²SCAN is typically 0 to 15% below the measured edge of absorption, by our tests."], "caution": "Some of these results are doubtful; see the notes after them.", "structure": {"cell": {"a": 9.993, "b": 7.692, "c": 7.184, "beta": 107.9}, "sites": [["La", "4i", 0.2053, 0, 0.1124], ["W", "4i", 0.3501, 0, 0.7254], ["F", "4i", 0.0139, 0, 0.826], ["O", "4i", 0.2674, 0, 0.4708], ["O", "4i", 0.4656, 0, 0.2216], ["O", "8j", 0.2039, 0.3187, 0.1583]], "relaxed_in": "r²SCAN", "starting_structure": "a guess, made by putting other elements into a known structure and scaling its cell"}, "values": {"sites": {"La": {"Vzz_1e21_V_per_m2": -9.9, "asymmetry": 0.04, "Vzz_axis": "at 21° to its shortest bond (to F)", "isotope": "139La", "quadrupole_coupling_size_MHz": 49.3, "highest_NQR_line_MHz": 10.6}, "W": {"Vzz_1e21_V_per_m2": 16.4, "asymmetry": 0.41}, "F": {"Vzz_1e21_V_per_m2": 1.83, "asymmetry": 0.94}, "O1": {"Vzz_1e21_V_per_m2": -1.92, "asymmetry": 0.6, "isotope": "17O", "quadrupole_coupling_size_MHz": 1.19, "highest_NQR_line_MHz": 0.337}, "O2": {"Vzz_1e21_V_per_m2": -1.78, "asymmetry": 0.81, "isotope": "17O", "quadrupole_coupling_size_MHz": 1.1, "highest_NQR_line_MHz": 0.301}, "O3": {"Vzz_1e21_V_per_m2": -2.6, "asymmetry": 0.77, "isotope": "17O", "quadrupole_coupling_size_MHz": 1.61, "highest_NQR_line_MHz": 0.442}}}, "ground_state": {"method": "r²SCAN", "program": "dft", "energy_above_hull_meV_per_atom": 39, "magnetic_order": "none"}, "notes_on_the_results": {"notes": ["Where the asymmetry is near 1, Vzz's sign and axis say little.", "The remaining notes are on the crystal's structure and ground state.", "The crystal's relaxation moved far from the starting structure."]}, "run_times": {"this_property": ["r²SCAN single point with electric field gradients (14 atoms, 144 k-points): 28 s on 4 vCPUs (AMD EPYC)."]}}